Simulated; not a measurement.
{"what": "The least recoil energy that knocks F off a surface, as in sputtering and in the ion step of plasma atomic layer etching", "surface": "fluorinated bixbyite In₂O₃(111), with 10.1 F per nm²", "kick": "It's given to the F atom, along the outward normal.", "series": "Other records change the material, its ending, the modifier, its coverage, the kicked atoms or the angle.", "method": "Born–Oppenheimer molecular dynamics in plane-wave PAW DFT, with r²SCAN in VASP, a cutoff of 400 eV and no dipole correction. It has Γ alone, Gaussian smearing of 0.08 eV, whose free energy it follows, and the PAW files F, In_d and O.", "search": "The kicked atoms are given one common velocity, and the rest start still, at 0 K. Velocity Verlet moves them on VASP's forces, with no thermostat and a time step that keeps each move under about 0.1 Å. As bonds stretch, the electrons are solved again from spin-polarised starts, and a lower state is taken. A trial near the threshold then goes back to about where that state became the lower. The energy that it still gains is added to the outward motion of the kicked atoms and their ligands. A trial ends once the leading atom has turned back, or has come clear, with whatever it carries, by 2.5 Å more than the covalent radii's sum and at least 4 Å, or by 0.8 Å less once it's over the whole slab and pulled by under 0.2 eV/Å. One that does neither in 1.6 ps or 700 steps, or that nears the slab's next image, counts as not leaving. One that is clear counts as leaving if it has energy to spare. That is its kinetic energy along the normal, less the binding that remains and the numerical drift of the total energy, of which a hot molecule, or one with atoms that weren't kicked, is charged only its rise's share. The binding comes from the slab and the fragment calculated apart, each neutral and as it stands. Kicks are tried until one that takes it off and one that doesn't lie within 6%. That assumes that a stronger kick never does less, which can fail where the atom runs into others or can take them with it. Where that seemed likely, a weaker kick was tried too.", "limits": "This is one site and one direction, and counts only the first flight. What leaves is taken to be neutral, and the electrons stay in their lowest state that was found. Their total spin is free to change, which a real flight may be too quick for, and would then cost more. There are no vibrations, which would spread the threshold, and no spin–orbit coupling, which would lower it for a heavy open-shell atom. It isn't the ion energy at which sputtering begins, since an ion passes on only part of its energy, and that has to be turned outwards.", "check_against_measurements": "Three thresholds in r²SCAN were checked against electron-beam damage. A threshold's largest part is the energy to free an atom, which was checked by 24 elements' cohesive energies, without zero-point or spin–orbit terms. In r²SCAN those are a mean of 0.36 eV (6%) off, and the differences between elements 0.51 eV (25%), of which 94% have the right sign. The three thresholds meet the marks that were set beforehand, and those differences miss theirs, of 20%. Neither check has a surface of this sort, so it's unchecked.", "slab": "In₄₈F₁₈O₆₃, over 178 Å². The slab was cut from the bulk crystal, with 3 trilayers, of which the lowest is held. Some of the top layer's O were each exchanged for two F, at places that were sought with the learned potential PET-MAD and ranked in r²SCAN+rVV10. That layer is a disordered oxyfluoride, with one F in nine below the plane of its In. Its back is bare and relaxed. The ending has many forms. This is the lowest that a search found in this cell, and an adsorbate may bring about a lower one. The slab's highest filled level lies in its lower half, about 0.3 eV inside the upper half's gap. Its lattice is r²SCAN+rVV10's, from our DFT code. Its free atoms were relaxed in r²SCAN in VASP, to a largest force of 0.03 eV/Å.", "threshold_in_r²SCAN": {"eV": 5.26, "between_eV": [5.232, 5.52], "found": "where the spare energy vanishes, by interpolation", "the_F_leaves_just_above_it_as": "F", "ratio_to_the_frozen_removal_energy": 0.99}, "the_kicked_atoms": {"about": "In r²SCAN, before the kick. Bonds are judged by distance, up to 1.25 times the covalent radii's sum, but none is counted between a compound's cations, and only one for an H on a non-metal. Bader's charges scatter by about 0.1 e between like atoms.", "kicked_mass_Da": 19.0, "depth_of_the_F_under_the_highest_atom_Å": 0.39, "bonds_to_the_rest_Å": {"F–In": [2.12, 2.17]}, "Bader_charges_e": {"the_kicked_F": -0.74, "mean_of_the_atoms_that_hold_it": {"In": 2.08}}, "the_slab's_gap_on_these_k_points_eV": 1.49}, "frozen_removal_energy": {"about": "The energy to take the kicked atoms far away with every atom frozen, theirs and the slab's, as single points on the r²SCAN structure. The slab and the free atoms are each neutral, and each the lowest that a few starting spins led to. The other methods start from r²SCAN's electronic states, and only rVV10 has long-range dispersion. Nothing relaxes, so it's more than a desorption energy.", "eV": {"r²SCAN": 5.31, "r²SCAN+rVV10": 5.37, "PBEsol": 5.13, "RPBE": 4.6, "HSE06": 5.15}, "the_methods": "agree that it costs energy", "spread_eV": 0.77, "spread_%_of_r²SCAN's": 14.5, "moments_in_r²SCAN_μB": {"free F": 1, "the slab that is left": 0.87}}, "trials_in_r²SCAN": [{"kick_eV": 5.232, "outcome": "F comes clear, but would fall back", "after_fs": 77, "steps_calculated": 36, "highest_rise_Å": 3.08, "kinetic_energy_along_the_normal_eV": 0.57, "binding_that_remains_eV": 0.58, "spare_eV": -0.03, "gained_by_changes_of_spin_state_eV": 0.01, "drift_of_the_total_energy_%_of_the_kick": 0.3}, {"kick_eV": 5.52, "outcome": "F leaves", "after_fs": 78, "steps_calculated": 38, "highest_rise_Å": 3.33, "kinetic_energy_along_the_normal_eV": 0.78, "binding_that_remains_eV": 0.52, "spare_eV": 0.28, "gained_by_changes_of_spin_state_eV": 0.01, "drift_of_the_total_energy_%_of_the_kick": -0.5}, {"kick_eV": 7.731, "outcome": "F leaves", "after_fs": 50, "steps_calculated": 37, "highest_rise_Å": 3.3, "kinetic_energy_along_the_normal_eV": 2.99, "binding_that_remains_eV": 0.6, "spare_eV": 2.38, "gained_by_changes_of_spin_state_eV": 0.01, "drift_of_the_total_energy_%_of_the_kick": 0.1}], "the_slowest_flight_that_left": {"about": "In r²SCAN, after the kick of 5.52 eV. The rise, the kinetic energy and the pull are along the normal, for the centre of mass of the kicked atoms with any ligands that hung on them, less any that have broken away. Their moment is that within the PAW spheres, which hold only part of it.", "columns": ["fs", "rise_Å", "kinetic_energy_eV", "the_cell's_potential_energy_eV", "pull_back_eV_per_Å", "moment_μB"], "rows": [[7.39, 0.54, 4.65, 0.88, 2.58, 0.0], [15.84, 1.07, 3.22, 2.24, 2.56, 0.0], [24.3, 1.51, 2.21, 3.16, 1.99, 0.0], [36.74, 2.03, 1.43, 3.83, 1.09, 0.31], [51.71, 2.55, 1.02, 4.11, 0.61, 0.45], [68.7, 3.07, 0.83, 4.16, 0.24, 0.53]], "hardest_pull_eV_per_Å": 2.76, "at_a_rise_of_Å": 0.71, "as_F_comes_clear": {"angle_from_the_normal_deg": 18, "kinetic_energy_of_its_sideways_motion_eV": 0.08, "kinetic_energy_of_the_slab_eV": 0.45, "largest_move_of_an_atom_of_the_slab_Å": 0.44}}, "least_energy_of_a_particle_that_could_give_the_kick": {"about": "By the kinematics of one elastic head-on collision, from the r²SCAN threshold. They hold only for one direct hit from behind the atom, as by an electron that has crossed a thin foil, and aren't thresholds for a plasma's ions.", "an_ion_eV": {"He": 9.15, "Ne": 5.26, "Ar": 6.02, "Kr": 8.73, "Xe": 11.9}, "an_electron_keV": 43.7}, "tests_of_the_method": {"The frozen removal energy in r²SCAN on a shifted 2×2 mesh": {"eV": 5.5, "difference_eV": 0.19, "difference_%": 3.6}}, "structure": {"about": "In Å, with atoms counted from 0.", "cell": [[14.324, 0.0, 0.0], [-7.162, 12.405, 0.0], [0.0, 0.0, 22.9]], "symbols": ["O", "O", "O", "O", "O", "O", "O", "O", "O", "O", "O", "O", "In", "In", "In", "In", "In", "In", "In", "In", "In", "In", "In", "In", "In", "In", "In", "In", "O", "O", "O", "O", "O", "O", "O", "O", "O", "O", "O", "O", "O", "O", "O", "O", "O", "O", "O", "O", "O", "O", "O", "O", "In", "In", "In", "In", "In", "In", "In", "In", "In", "In", "In", "In", "In", "In", "In", "In", "O", "O", "O", "O", "O", "O", "O", "O", "O", "O", "O", "O", "O", "O", "O", "O", "O", "O", "O", "O", "O", "O", "F", "O", "In", "In", "In", "In", "In", "In", "In", "In", "In", "In", "In", "In", "In", "In", "In", "In", "O", "F", "O", "F", "F", "O", "O", "F", "F", "F", "F", "F", "F", "F", "F", "F", "F", "F", "F", "F", "F"], "positions": [[1.769, 9.211, 2.0], [-0.072, 6.263, 2.0], [-1.705, 9.331, 2.0], [3.417, 6.01, 2.369], [-3.668, 6.436, 2.37], [0.243, 12.359, 2.369], [1.933, 3.287, 2.508], [9.039, 9.083, 2.508], [10.505, 0.03, 2.508], [7.343, 6.12, 2.468], [8.788, 2.981, 2.468], [5.347, 3.3, 2.468], [3.259, 8.071, 2.965], [6.966, 1.944, 2.857], [-1.804, 5.543, 2.966], [5.36, 5.396, 2.857], [9.152, 5.06, 2.857], [-1.462, 11.191, 2.966], [7.268, 8.181, 3.105], [-0.003, 8.268, 2.784], [3.6, 2.203, 3.105], [10.611, 2.016, 3.104], [-3.327, 8.433, 3.094], [0.326, 2.225, 3.333], [1.802, 11.065, 3.093], [-5.4, 11.005, 3.333], [5.066, 11.575, 3.333], [1.517, 5.307, 3.093], [6.798, 10.41, 3.373], [12.776, 1.308, 3.37], [1.904, 0.682, 3.372], [5.116, 0.781, 3.595], [5.277, 7.579, 3.595], [11.084, 4.04, 3.595], [-3.326, 10.585, 3.854], [3.665, 9.989, 3.854], [-0.346, 4.232, 3.854], [-1.633, 7.364, 4.07], [0.03, 10.132, 4.069], [1.596, 7.308, 4.069], [8.797, 5.146, 4.939], [7.244, 2.191, 4.935], [5.431, 5.051, 4.949], [10.557, 1.812, 5.228], [3.438, 2.37, 5.228], [7.461, 8.168, 5.253], [1.98, 11.611, 5.377], [1.901, 4.915, 5.386], [-3.931, 8.284, 5.385], [0.313, 1.998, 5.52], [-5.605, 11.153, 5.505], [5.315, 11.672, 5.482], [10.513, 4.029, 5.78], [6.875, 10.192, 5.863], [5.363, 1.278, 5.75], [12.585, 1.341, 5.811], [2.057, 0.85, 5.897], [5.608, 7.084, 5.828], [0.006, 4.19, 6.01], [7.158, 4.071, 5.973], [3.561, 10.321, 5.997], [-3.58, 10.287, 5.994], [3.769, 4.294, 6.153], [0.253, 10.482, 6.159], [8.922, 6.934, 6.184], [1.763, 6.998, 6.133], [-2.069, 7.382, 6.135], [8.742, 1.151, 6.142], [-0.283, 6.329, 6.625], [-1.581, 9.47, 6.603], [1.818, 9.056, 6.763], [5.188, 9.047, 6.559], [-1.939, 3.398, 6.586], [-3.222, 12.323, 6.531], [3.797, 6.476, 6.779], [10.79, 5.912, 6.801], [6.849, 0.108, 6.717], [5.467, 3.086, 6.928], [7.083, 5.882, 7.02], [8.915, 3.224, 6.985], [1.84, 0.873, 8.039], [7.199, 10.462, 7.996], [12.797, 0.937, 7.927], [-3.814, 10.158, 8.181], [3.731, 10.783, 8.09], [0.167, 4.06, 8.19], [8.82, 7.528, 8.244], [9.091, 0.816, 8.22], [3.271, 4.162, 8.244], [0.171, 10.57, 8.581], [1.687, 6.513, 8.36], [-2.033, 7.453, 8.55], [-3.608, 12.235, 8.743], [-0.365, 6.175, 8.843], [5.341, 9.491, 8.806], [-1.691, 9.469, 8.788], [1.998, 9.57, 8.975], [-1.577, 2.951, 8.729], [7.146, 0.216, 8.928], [0.131, 0.026, 8.88], [10.525, 6.443, 9.011], [3.769, 6.386, 8.977], [10.925, 0.174, 9.146], [7.401, 5.918, 9.135], [1.691, 3.747, 9.624], [9.136, 2.889, 9.124], [4.916, 3.066, 8.998], [8.786, 9.367, 9.23], [5.221, 1.035, 9.116], [5.342, 5.105, 9.709], [9.253, 4.927, 9.479], [-2.168, 4.948, 9.419], [-2.176, 11.009, 10.081], [3.599, 8.403, 9.513], [11.055, 2.204, 9.68], [3.169, 2.467, 10.339], [5.798, 7.377, 8.656], [7.448, 6.695, 10.946], [0.274, 5.11, 10.553], [-5.401, 11.443, 10.053], [-4.037, 8.252, 10.323], [2.825, 5.341, 10.56], [2.417, 11.277, 10.304], [0.248, 8.192, 9.62], [7.93, 1.529, 10.409], [6.939, 9.278, 10.247], [0.119, 2.054, 9.991], [7.035, 3.515, 9.094], [5.581, 11.677, 10.033]], "held_atoms": [0, 1, 2, 3, 4, 5, 6, 7, 8, 9, 10, 11, 12, 13, 14, 15, 16, 17, 18, 19, 20, 21, 22, 23, 24, 25, 26, 27, 28, 29, 30, 31, 32, 33, 34, 35, 36, 37, 38, 39], "kicked_atoms": [121], "direction_of_the_kick": [0, 0, 1], "moves_of_over_0.2_Å_by_the_end_of_the_trial_at_5.52_eV": {"O 88": [0.0, 0.19, 0.39], "F 109": [0.0, 0.04, 0.28], "F 118": [0.36, 0.16, 0.13], "F 121": [-0.09, -0.45, 3.33]}}, "run_times": ["r²SCAN relaxation in VASP (129 atoms): 1,942 s on 32 vCPUs (AMD EPYC).", "single point in VASP (r²SCAN), 7 runs (128 to 129 atoms): 240 to 1,779 s each on 32 vCPUs (AMD EPYC, Intel Xeon).", "single points of a free atom or molecule in VASP, in several spin states (r²SCAN) (1 atoms): 45 s on 16 vCPUs (AMD EPYC).", "a leg of a r²SCAN trajectory in VASP, 12 runs (129 atoms): 2,303 to 8,818 s each on 32 vCPUs (AMD EPYC, Intel Xeon).", "single points in VASP (r²SCAN, r²SCAN+rVV10, PBEsol, RPBE), 2 runs (128 to 129 atoms): 334 to 1,178 s each on 32 vCPUs (AMD EPYC, Intel Xeon).", "single points of a free atom or molecule in VASP, in several spin states (r²SCAN, r²SCAN+rVV10, PBEsol, RPBE) (1 atoms): 59 s on 16 vCPUs (AMD EPYC).", "r²SCAN single point in VASP, with Bader's charges by critic2 (129 atoms): 321 s on 32 vCPUs (Intel Xeon).", "single points in VASP (r²SCAN, HSE06), 2 runs (128 to 129 atoms): 1,727 to 5,928 s each on 32 vCPUs (AMD EPYC).", "single points of a free atom or molecule in VASP, in several spin states (r²SCAN, HSE06) (1 atoms): 47 s on 16 vCPUs (AMD EPYC)."]}